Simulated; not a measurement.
{"formula": "YCmV2O8", "space_group": "I-4m2", "property": "refractive index and optical absorption", "method": {"name": "r²SCAN by independent particles, moved to HSE06's gap, without excitons, local fields, phonons or spin–orbit coupling", "program": "dft", "known_error": "We have no test on magnets, and in our tests on 54 other crystals with direct gaps over 1.2 eV, it missed the refractive index measured below the gap by 3% on average."}, "notes": ["In a magnet one shift for all transitions is crude, and those within an ion's own shell, which colour many such crystals, are missing. If p, d or f levels of Cm form a band edge, spin–orbit coupling mixes them, which can brighten a weak or forbidden transition, though not one that parity forbids. r²SCAN misplaces the f levels of Cm, so the transitions from or to them are unreliable.", "Spin–orbit coupling, which is left out, narrows the band gap by an estimated 0.78 eV, and may move the onsets by as much.", "The onsets share the error of HSE06's gap. We have no test on such magnets, and in our tests on four magnetic dioxides of actinides HSE06 missed the measured gap by 0.3 eV on average.", "The remaining notes are on the crystal's structure and ground state.", "Nearly all the compounds of Cm from which the hull is built are copies of like elements' compounds, so a missing competing phase is likelier than usual.", "The gap in r²SCAN is typically 20 to 30% too narrow, by our tests.", "With spin–orbit coupling a gap in r²SCAN is usually too narrow, so it needn't be nearer the real one than the gap without.", "r²SCAN can choose the wrong magnetic order, or give one to a crystal that really has none."], "caution": "The crystal's structure or ground state is in some doubt; see the notes after the results.", "values": {"refractive_index_at_long_wavelengths": 2.04, "electronic_permittivity": 4.15, "refractive_index_at_589_nm": 2.09, "refractive_index_at_589_nm_by_polarisation": {"across c": 2.03, "along c": 2.19}, "birefringence_at_long_wavelengths": 0.15, "birefringence_at_589_nm": 0.161, "abbe_number": 29, "onset_of_direct_absorption_at_1_per_μm_eV": 4.36, "onset_above_band_gap_eV": 0.32, "onset_of_direct_absorption_at_10_per_μm_eV": 4.87, "direct_absorption_at_589_nm_per_μm": 0, "efficiency_of_an_ideal_solar_cell_0.5_μm_thick_by_direct_absorption_percent": 0.0}, "structure": {"cell": {"a": 7.218, "c": 6.345}, "sites": [["Y", "2a", 0, 0, 0], ["Cm", "2c", 0, 0.5, 0.25], ["V", "2b", 0, 0, 0.5], ["V", "2d", 0, 0.5, 0.75], ["O", "8i", 0.18, 0, 0.6745], ["O", "8i", 0.315, 0, 0.0815]], "relaxed_in": "r²SCAN", "starting_structure": "a guess, made by putting other elements into another crystal's structure, with its cell estimated from like compounds, by learned potentials and a fit to DFT's volumes"}, "ground_state": {"method": "r²SCAN", "program": "dft", "energy_above_hull_meV_per_atom": 5, "magnetic_order": "ferromagnetic", "kind_of_order_is_decided_in_this_method": false}, "notes_on_the_results": {"notes": ["Every transition is moved up by 1.55 eV, which makes the least direct gap 4.04 eV, as in HSE06. That is also its band gap.", "The transition across r²SCAN's least direct gap, at Γ, is weak: its Kane energy 2|p|²/m is 0.20 eV, as a mean over polarisations (0.31 across c and 0.00 along c). That is summed over the 2 transitions within about 0.03 eV of the lowest. The first transition at that point whose mean Kane energy is 1 eV or more lies 1.31 eV higher.", "Direct absorption that is under 1 per μm, but can still matter in a thick piece, begins at the least direct gap of 4.04 eV.", "The polarisations' onsets lie close together: their spread, from where one reaches 1 per μm to where all do, is 0.01 eV.", "Up to 11 eV, the mean ε₂, smoothed by 0.1 eV, has peaks of 2.1 at 5.1 eV, 5.0 at 6.0 eV, 4.7 at 6.8 eV and 6.3 at 9.1 eV.", "The remaining notes are on the crystal's structure and ground state.", "The magnetic order is undecided, since the lowest states are too close to rank with confidence.", "The gap depends on the order: in r²SCAN and on the same k-points, another state, with opposed spins and no net moment, has a gap that is 0.10 eV wider."]}, "run_times": {"this_property": ["HSE06 single point with band energies (12 atoms, 45 k-points, bands at 5 k-points, spin-polarised): 6.2 min on 16 vCPUs (AMD EPYC).", "r²SCAN single point with independent-particle optics, 2 runs (12 atoms, 256 k-points, spin-polarised): 54 s (1 k-point for the optics, 45 empty bands) and 9.9 min (64 empty bands, k·p interpolation between the k-points) on 4 vCPUs.", "Together these used 2.4 vCPU-hours."]}}